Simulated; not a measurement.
{"formula": "LiTl2BSe4", "space_group": "I-4", "property": "orbital make-up of the electronic states", "method": {"name": "r²SCAN+rVV10, with Löwdin's projections of the states", "program": "our DFT code", "known_error": "In our tests on 61 crystals, our DFT code and VASP agreed within 0.05 eV on a centre and 1 point on a share nine times in ten, but another choice of orbitals often changes a share by 10 to 60% of itself, and typically moves a centre by 0.1 eV, or by 0.3 for an early metal's d and 0.7 for a metal's p."}, "notes": ["Our DFT code projects the states on free atoms' orbitals, made orthogonal by Löwdin's method, and our own script averages over energy, so counts and shares are approximate.", "A shell's centre is the mean energy of the middle 80% of its filled states, over all its element's atoms, and its marks are the means around their 10% and 90% points. Its count includes its share of the bonds, so a formally empty shell has one too.", "Energies are from the valence-band top, and states are counted down to −17 eV. A shell may have gaps between its marks, so its centre is a mean and needn't be a level. Weight in a distant band can pull a mark far out, and the centre too.", "The shares of the highest filled and the lowest empty state are means over any states that are degenerate with them. Those within 0.3 eV can differ, since a flatter band nearby can outweigh that state.", "The rest of the states lies in shells that aren't named, such as most elements' outer s, or in no orbital, as between the atoms. Most metals' empty p shells aren't projected on, so their neighbours' counts and shares take in part of that weight.", "These states are calculated without spin–orbit coupling, which would split Se 4p and Tl 6p.", "The remaining notes are on the crystal's structure and ground state.", "Without spin–orbit coupling, a narrow gap in r²SCAN+rVV10 of a compound of Sb, Te, Hg or Tl can be too wide as well as too narrow."], "values": {"filled_shells": {"Tl 6s": {"electrons_per_atom": 1.6, "centre_eV": -5.21, "lower_mark_eV": -8.2, "upper_mark_eV": -1.2}, "Tl 6p": {"electrons_per_atom": 1.2, "centre_eV": null, "lower_mark_eV": null, "upper_mark_eV": -1.4}, "B 2p": {"electrons_per_atom": 2.4, "centre_eV": null, "lower_mark_eV": null, "upper_mark_eV": -2.6}, "Se 4p": {"electrons_per_atom": 4.4, "centre_eV": -2.72, "lower_mark_eV": -6.2, "upper_mark_eV": -0.8}}, "shares_within_0.3_eV_of_the_valence_band_top_percent": {"Se 4p": 78, "Tl 6s": 17, "Tl 6p": 2, "B 2p": 1, "the rest": 2}, "shares_within_0.3_eV_of_the_conduction_band_bottom_percent": {"Se 4p": 56, "Tl 6s": 28, "Tl 6p": 2, "B 2p": 1, "the rest": 13}, "shares_of_the_highest_filled_state_percent": {"Se 4p": 82, "Tl 6s": 17, "the rest": 1}, "shares_of_the_lowest_empty_state_percent": {"Se 4p": 49, "Tl 6s": 23, "the rest": 28}}, "structure": {"cell": {"a": 6.763, "c": 8.32}, "sites": [["Li", "2a", 0, 0, 0], ["Tl", "2b", 0, 0, 0.5], ["Tl", "2c", 0, 0.5, 0.25], ["B", "2d", 0, 0.5, 0.75], ["Se", "8g", 0.1763, 0.311, 0.8801]], "relaxed_in": "r²SCAN+rVV10", "starting_structure": "a calculated one from the Alexandria database"}, "ground_state": {"method": "r²SCAN+rVV10", "program": "our DFT code", "energy_above_hull_meV_per_atom": 51, "magnetic_order": "none"}, "notes_on_the_results": {"notes": ["Part of Tl 6p lies far down, among the s bands, which pull its lower mark down to −13.6 eV, and can pull its centre too, which comes out at −4.74 eV, so neither is given as a value.", "Part of B 2p lies far down, among the s bands, which pull its lower mark down to −13.3 eV, and can pull its centre too, which comes out at −6.26 eV, so neither is given as a value."]}, "run_times": {"this_property": ["Our DFT code, r²SCAN+rVV10 single point with density of states (8 atoms, 6×6×6 k-mesh, 12×12×12 k-mesh for the density of states): 21 s on 16 vCPUs (AMD EPYC)."]}}